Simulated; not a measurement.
{"title": "The binding of Ti–N pairs in Rh", "host": {"structure": "face-centred cubic", "space_group": "Fm-3m (225)", "sites_in_the_supercell": 108, "its_shortest_side_Å": 11.4}, "method": "Plane-wave PAW DFT in VASP 6.6.1, at 0 K and with no zero-point energy, in one periodic supercell of the ideal crystal. The learned potential PET-MAD proposed starts, and r²SCAN relaxed them. PBEsol and RPBE are single points on those structures, scaled to each one's own volume, and might themselves prefer others. All three share r²SCAN's corrections for a denser k-mesh and for elastic images. Relaxations were at a fixed lattice, at 420 eV on a 2×2×2 shifted mesh. The pairs' began shaken, and any symmetry that they nearly ended with was then made exact. The guests' values are from final single points at 500 eV, on a 4×4×4 shifted mesh, with Gaussian smearing of 0.2 eV extrapolated to none. The denser mesh is 6×6×6 shifted, with r²SCAN's density held, so VASP warns of its stress and forces, which aren't used. The potential relaxed 33 placings of the pair, and r²SCAN 3 of those: the nearest few, and the potential's lowest. So a lower form, or a bound one further apart, can have been missed. Sites are compared without the correction for images, with a replaced atom going to the bulk. Alone, Ti was first relaxed without spin, and then given a starting moment in the final point. No lone moment over 0.15 μB lasted, and the pairs ran without spin. A run with spin began with a few cycles of PBEsol+U, which aren't meant to converge, so that its moments started full. No value has a U.", "definitions": "A binding energy is the total energy of the two lone guests' cells, less that of the pair's cell and the perfect one, so it's positive where they attract. It's corrected for each cell's elastic energy with its periodic images, by point dipoles in an anisotropic continuum, from r²SCAN's stresses and stiffness in all three methods. Each guest is on the site that r²SCAN found lowest for it alone, of those listed as tried, and may shift in a pair. Only the lowest place of each sort is given, and another, such as a second kind of void, can lie within 0.03 eV. The host lacks only the atoms that the guests replace. No further vacancy, antisite or third guest takes part, and nothing precipitates, though any of those may lie far lower. Spins are collinear, with no spin–orbit coupling. A relaxation volume is that by which the free crystal would swell, and a moment is that in the atom's own sphere. A guest's neighbours are the host's atoms up to 0.35 Å beyond its nearest. A lone guest's offset of under 0.1 Å from its site may only be left from a shaken start.", "lab_check": "Pairs of a substitutional and an interstitial guest missed our mark against measurements. For O with Ti, V and Ta in Nb, r²SCAN binds too weakly by 0.19, 0.14 and 0.24 eV (27, 25 and 80%), so its mean error is 37% of their mean binding, where the mark was 30%. The signs and the order are right. Those measurements (Lauf and Altstetter, Acta Metall. 27, 1979) rest on a model of trapping in alloys of a few per cent. No other host, and no interstitial but O, was checked.", "known_errors": "The cell's size is probably the largest error. Going from 108 to 256 atoms moved r²SCAN's binding energy of the closest pair by 0.004 eV (2%) for Al–Al in Cu and 0.005 (10%) for Cu–Cu in Al, but by 0.08 (48%) for Ti–O in Al, whose greatest fell by 0.06 (60%). So one of under about 0.1 eV may be the cell's, even where the methods agree. Relaxing at the coarser settings can leave 0.02 eV, which is 20% of a weak binding of 0.1 eV. In five cases, denser meshes moved r²SCAN's by up to 0.024 eV (at most 14% of a case's largest), and the other two methods', with the shared correction, by up to 0.04 (at most 42%). In two, a higher cutoff with harder datasets moved them by up to 0.008 eV (5%). Those tests moved a lone guest's relaxation volume by up to 1.3 Å³ (20%). A harder search with the same potential, from another seed, found no lower pair in 6 of 6 cases. All these tests were in Al or Cu, but for one of the self-consistent mesh in Mo. Halving the smearing moves a binding energy by 0.005 eV on average (5% of a weak one), and by up to 0.025. No second code has repeated these values.", "host's_volume_per_atom_Å³": {"r²SCAN": 13.77, "PBEsol": 13.5, "RPBE": 14.31}, "lone_guests_in_r²SCAN": {"Ti": {"site": "in place of Rh", "neighbours_Å": "12 Rh at 2.68", "off_its_site_Å": 0.0, "Bader_charge": 1.53, "moment_μB": 0.0, "relaxation_volume_Å³": 1.3, "principal_elastic_dipoles_eV": [2.2, 2.2, 2.2]}, "N": {"site": "between the sites", "other_sites_tried_eV_above_it": {"off-centre in a vacancy of Rh": 0.92}, "neighbours_Å": "6 Rh at 2.01", "Bader_charge": -0.88, "relaxation_volume_Å³": 8.7, "principal_elastic_dipoles_eV": [15.2, 15.2, 15.2]}}, "pairs": [{"distance_Å": 2.03, "binding_energy_eV": {"r²SCAN": 0.376, "PBEsol": 0.406, "RPBE": 0.355}, "of_which_the_corrections_eV": {"for_images": 0.001, "to_the_densest_mesh": 0.013}, "r²SCAN": {"shared_neighbours": 4, "change_in_relaxation_volume_Å³": -0.9, "host's_largest_move_Å": 0.11, "Ti": {"neighbours_Å": "4 Rh at 2.60, 4 Rh at 2.70, 4 Rh at 2.86", "off_its_site_Å": 0.13, "Bader_charge": 1.56}, "N": {"neighbours_Å": "1 Rh at 1.99, 4 Rh at 2.01", "Bader_charge": -1.01}}}, {"distance_Å": 3.38, "binding_energy_eV": {"r²SCAN": 0.086, "PBEsol": 0.109, "RPBE": 0.094}, "of_which_the_corrections_eV": {"for_images": 0.005, "to_the_densest_mesh": 0.012}, "r²SCAN": {"shared_neighbours": 3, "change_in_relaxation_volume_Å³": -0.2, "host's_largest_move_Å": 0.11, "Ti": {"neighbours_Å": "3 Rh at 2.64, 6 Rh at 2.69, 3 Rh at 2.73", "off_its_site_Å": 0.07, "Bader_charge": 1.53}, "N": {"neighbours_Å": "3 Rh at 2.00, 3 Rh at 2.01", "Bader_charge": -0.88}}}, {"distance_Å": 4.26, "binding_energy_eV": {"r²SCAN": 0.09, "PBEsol": 0.087, "RPBE": 0.077}, "of_which_the_corrections_eV": {"for_images": 0.004, "to_the_densest_mesh": 0.007}, "r²SCAN": {"shared_neighbours": 1, "change_in_relaxation_volume_Å³": -0.3, "host's_largest_move_Å": 0.12, "Ti": {"neighbours_Å": "1 Rh at 2.62, 4 Rh at 2.67, 4 Rh at 2.68, 3 Rh at 2.69", "off_its_site_Å": 0.01, "Bader_charge": 1.53}, "N": {"neighbours_Å": "4 Rh at 2.00, 2 Rh at 2.02", "Bader_charge": -0.88}}}], "greatest_binding_energy_of_these_eV": {"r²SCAN": 0.376, "PBEsol": 0.406, "RPBE": 0.355}, "the_methods'_agreement": {"the_closest_form": "attracts in r²SCAN, PBEsol and RPBE", "each_method's_lowest_form": "attracts in r²SCAN, PBEsol and RPBE", "methods_that_prefer_another_form_than_r²SCAN's_by_over_0.02_eV": "none"}, "pairing_constant": {"about": "The number of pairs over the product of the lone guests' numbers, all three counted per host atom, in a dilute solution at equilibrium. It's summed over the listed forms that bind, each by its number of orientations, and has no vibrational or magnetic entropy, so it's good only to an order of magnitude at best. It's less sure where a lone guest rattles on its site, as F does in Cu, whose 24 orientations could as well count as one. The guests may not move fast enough to reach it.", "log10_at_100_°C": {"r²SCAN": 5.9, "PBEsol": 6.3, "RPBE": 5.6}, "log10_at_400_°C": {"r²SCAN": 3.6, "PBEsol": 3.8, "RPBE": 3.5}}, "atoms_near_r²SCAN's_lowest_pair_Å": "Ti 0.00 0.00 0.00; N 0.00 2.03 0.00; Rh 0.00 4.02 0.00; Rh -2.01 2.03 0.00; Rh 0.00 2.03 2.01; Rh 2.01 2.03 0.00; Rh 0.00 2.03 -2.01; Rh -1.90 -1.77 0.00; Rh 0.00 -1.77 1.90; Rh 1.90 -1.77 0.00; Rh 0.00 -1.77 -1.90; Rh -1.91 0.11 1.91; Rh 1.91 0.11 1.91; Rh -1.91 0.11 -1.91; Rh 1.91 0.11 -1.91; Rh -1.93 3.96 1.93; Rh 1.93 3.96 1.93; Rh -1.93 3.96 -1.93; Rh 1.93 3.96 -1.93", "doubts": ["Some of these results are doubtful; see the notes after them."], "notes_on_the_results": {"doubts": ["r²SCAN's binding energy is still +0.09 eV in the farthest form, so further shells, and the guests' periodic images, may matter too."]}, "run_times": ["a reference's energy against its size, by r²SCAN in VASP (1 atoms): 79 s on 32 vCPUs (AMD EPYC).", "a reference's energy against its size, by PBEsol in VASP (1 atoms): 105 s on 32 vCPUs (AMD EPYC).", "a reference's energy against its size, by RPBE in VASP (1 atoms): 43 s on 32 vCPUs (AMD EPYC).", "a relaxation by r²SCAN at the quick settings, in VASP, 10 runs (108 to 109 atoms): 1,377 to 2,409 s each on 32 vCPUs (AMD EPYC, Intel Xeon).", "the strained host, for its stiffness, by r²SCAN in VASP, 6 runs (1 atoms): 308 to 544 s each on 32 vCPUs (AMD EPYC, Intel Xeon).", "tests of the perfect cell for a distortion and a moment, by r²SCAN in VASP (108 atoms): 8,045 s on 32 vCPUs (AMD EPYC).", "a single point by r²SCAN at the final settings, and on a denser mesh with its density held, in VASP, 7 runs (108 to 109 atoms): 3,075 to 11,065 s each on 32 vCPUs (AMD EPYC, Intel Xeon).", "a search with the learned potential PET-MAD, 6 runs: 53 to 133 s each on 8 vCPUs (AMD EPYC).", "a single point by PBEsol at the final settings, in VASP, 6 runs (108 to 109 atoms): 433 to 3,116 s each on 32 vCPUs (AMD EPYC, Intel Xeon).", "a single point by RPBE at the final settings, in VASP, 6 runs (108 to 109 atoms): 757 to 3,696 s each on 32 vCPUs (AMD EPYC, Intel Xeon)."]}